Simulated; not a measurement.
{"formula": "MgHgCd2S4", "space_group": "I-42m", "property": "point defect", "of": {"defect": "Li on Mg's site"}, "method": {"name": "r²SCAN+rVV10 supercell at one k-point, searched from several starting structures in PBEsol, corrected for its size, and set against HSE06's band edges", "program": "VASP 6.6.1, with our DFT code for the band edges and the permittivity, and pydefect 0.10.1 for the correction", "known_error": "Twenty-four acceptors' levels were 0.26 eV from measured ones on average, and mostly too deep; formation energies were 0.5 eV off for Schottky and Frenkel pairs, nearly all in halides, and a like calculation of neutral oxygen vacancies was 0.8 eV off."}, "notes": ["Charges from +3 to −1 were calculated, in a supercell of 48 atoms whose images lie 10.9 Å apart. There, at one mean-value k-point, away from Γ, VASP relaxed 14 defect structures with PBEsol, and then, with r²SCAN+rVV10, the best at each charge that the defect held. A relaxation stops, often at its first step in the second functional, once it is predicted to gain under 4 meV more in the first or 8 meV in the second, and that gain is counted. One that runs out of steps may have up to 50 meV left. The size correction (after Kumagai and Oba) uses a static permittivity of 9.7 to 10.7 by axis.", "This Li has no valence electron left to give once the defect's charge is −1, so at +1 the further holes are on the host's atoms, some of which may have formed a new bond. Only the nearest neighbours are listed, so longer bonds may be left out.", "The remaining notes are on the crystal's structure and ground state.", "The gap in r²SCAN+rVV10 is typically 20 to 30% too narrow, by our tests."], "structure": {"cell": {"a": 5.8, "c": 11.644}, "sites": [["Mg", "2a", 0, 0, 0], ["Hg", "2b", 0, 0, 0.5], ["Cd", "4d", 0, 0.5, 0.25], ["S", "8i", 0.2409, 0.2409, 0.1227]], "relaxed_in": "r²SCAN+rVV10", "starting_structure": "a calculated one from the Alexandria database"}, "values": {"host_band_gap_eV": 2.21, "stable_charges": [1, -1], "transition_levels": [{"charges": "+1/-1", "above_valence_band_eV": 0.62, "below_conduction_band_eV": 1.59}], "formation_energy_with_fermi_level_at_valence_band_top_eV": {"+1": 0.22, "-1": 1.47}, "formation_energy_with_fermi_level_in_mid_gap_eV": 0.36, "growth_for_these_energies": {"favours_the_defect": "most", "chemical_potentials_from_elements_at_0_K_eV": {"Li": -2.26, "Mg": -3.38}, "in_equilibrium_with": ["the phases into which the crystal would decompose, in its place", "solid CdS from the Materials Project", "solid HgS from the Materials Project", "solid Li₂S from the Materials Project", "solid MgS₂ (structure by analogy)"]}}, "ground_state": {"method": "r²SCAN+rVV10", "program": "our DFT code", "energy_above_hull_meV_per_atom": 29, "magnetic_order": "none"}, "notes_on_the_results": {"notes": ["Aligned by the mean electrostatic potential, HSE06's valence-band top lies 0.38 eV below r²SCAN+rVV10's, and its conduction-band bottom 0.25 eV above r²SCAN+rVV10's, whose gap is 1.59 eV with the supercell's settings. These values leave out spin–orbit coupling, which hardly changes the ground state's gap. Unless it is said below, a deep level stays put while those edges move, so its depth changes by that edge's shift.", "The level (+1/−1) takes more than one electron at once (negative U), and there the charge 0 lies 0.28 eV higher with its hole self-trapped (and its self-interaction taken out).", "At a charge of −1, it has 4 S at 2.39 Å, where Mg had 4 S at 2.44 Å. At a charge of +1, it has 4 S at 2.29 to 2.41 Å, where Mg had 4 S at 2.44 Å, and lies 0.4 Å off the site, and 2 S atoms have moved 1.0 Å off their sites.", "These energies put the crystal 29 meV per atom above its competing phases of other formulas, which is within the functional's error, so it is taken as level with them, which narrows the chemical potentials' range or fixes them.", "The following capture's numbers are only for information, and aren't settled, since one of its two states is never stable. At a charge of 0 the defect can capture an electron from the conduction-band bottom, which frees 1.87 eV. The atoms then move, by 3.3 amu^½ Å in mass-weighted distance, and give 0.32 eV to phonons, so the emission peaks at 1.55 eV. Of that relaxation, 0.13 eV is the correction for the cell's size, mostly for the ions' polarisation beyond it. The motion and its forces are only those within the cell. By the forces that set off that motion, the phonons' mean energy is 28 meV, and so the Huang–Rhys factor is 11. That makes the band 0.22 eV wide at half its height in the cold, and 0.32 eV at 300 K. The two states' parabolas cross 1.9 eV up, which is the classical barrier to capture without light. Any error in HSE06's gap passes into these energies. This capture is at the level (0/−1), 0.34 eV above the valence-band top and 1.87 eV below the conduction-band bottom. That isn't among the levels above, since the state at a charge of 0 misses being stable by 0.28 eV where it comes nearest. In that state the hole traps itself. 34% of its orbital is on one S, with 24% in all on three more S nearby. The first S's bond to Li, of 2.38 Å, lengthens by 0.28 Å, its 2 bonds to Cd, of 2.50 Å, lengthen by 0.03 Å, and its bond to Hg, of 2.51 Å, lengthens by 0.09 Å. The S moves 0.19 Å relative to those neighbours.", "With the Fermi level at the valence-band top, the formation energy is 1.12 eV at a charge of 0. By these runs that charge is never stable.", "With the Fermi level less than 0.75 eV below the conduction-band bottom its energy is below zero, so it would form until it had pushed the Fermi level back."]}, "run_times": {"this_property": ["Our DFT code, r²SCAN single point, 2 runs (8 atoms): 6 s (75 k-points) and 14 s (200 k-points) on 4 vCPUs (Intel Xeon 6975P-C).", "Our DFT code, r²SCAN single point with band energies, 3 runs (8 atoms): from 8 s (75 k-points, bands at 3 k-points) to 12 s (75 k-points, bands at 49 k-points) on 4 vCPUs, summing to 30 s.", "Our DFT code, HSE06 single point (8 atoms, 75 k-points): 26 s on 16 vCPUs (AMD EPYC).", "Our DFT code, r²SCAN DFPT Γ-point phonons, permittivity and Born charges with their ground state (8 atoms, 75 k-points, further k-points of its own for the field's response): 33 s on 16 vCPUs (AMD EPYC).", "pydefect, finite-size charge corrections, 21 runs: 2 to 4 s each on 4 vCPUs (AMD EPYC), summing to 60 s.", "Its runs, timed or not, include those on the perfect crystal, and any on an element, but not those behind its hull of competing phases."]}}